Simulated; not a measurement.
{"formula": "Sr3Al2O6", "space_group": "I4/mmm", "property": "electronic permittivity and Born charges", "method": {"name": "HSE06 perturbation theory, with the ions held, on the structure from r²SCAN", "program": "dft", "known_error": "In our tests of HSE06 on 19 crystals without moments, the electronic permittivity was typically 2% from the measured one, and at worst 35% too low."}, "notes": ["The indices and the reflectance, at normal incidence, hold well below the gap and above the vibrations, and the polarisability is by Clausius and Mossotti's relation. A single permittivity is a mean over directions, and the single index and the reflectance follow from the mean electronic permittivity. The principal indices are listed lowest first, and the birefringence is their spread.", "Tensors have x along a and y in the plane of a and b, and a Born tensor is that of the atom at its site's listed position, with a row for each direction of the field. An element's sites are numbered in the structure's order.", "The structure's stability wasn't tested in HSE06.", "The remaining notes are on the crystal's structure and ground state.", "The gap in r²SCAN is typically 20 to 30% too narrow, by our tests."], "values": {"electronic_permittivity": 3.29, "refractive_index": 1.81, "principal_refractive_indices": [1.811, 1.811, 1.82], "birefringence": 0.009, "reflectance_below_the_gap": 0.084, "electronic_polarisability_Å3_per_formula_unit": 14.7, "electronic_permittivity_tensor": [[3.28, 0, 0], [0, 3.28, 0], [0, 0, 3.31]], "born_charges_e": [{"site": "Sr1", "mean": 2.42, "tensor": [[2.13, 0, 0], [0, 2.13, 0], [0, 0, 3.0]]}, {"site": "Sr2", "mean": 2.45, "tensor": [[2.38, 0, 0], [0, 2.38, 0], [0, 0, 2.59]]}, {"site": "Al", "mean": 2.79, "tensor": [[3.17, 0, 0], [0, 3.17, 0], [0, 0, 2.03]]}, {"site": "O1", "mean": -2.18, "tensor": [[-2.06, 0, 0], [0, -2.06, 0], [0, 0, -2.43]]}, {"site": "O2", "mean": -2.13, "tensor": [[-2.58, 0, 0], [0, -1.98, 0], [0, 0, -1.84]]}]}, "measured": ["Measured on Sr3(AlO3)2 (phase not stated): refractive index 1.728 (at 589 nm)."], "structure": {"cell": {"a": 3.75, "c": 20.174}, "sites": [["Sr", "2a", 0, 0, 0], ["Sr", "4e", 0, 0, 0.1826], ["Al", "4e", 0, 0, 0.396], ["O", "4e", 0, 0, 0.307], ["O", "8g", 0, 0.5, 0.0858]], "relaxed_in": "r²SCAN", "starting_structure": "a calculated one from the Alexandria database"}, "ground_state": {"method": "r²SCAN", "program": "dft", "energy_above_hull_meV_per_atom": 43, "magnetic_order": "none"}, "run_times": {"this_property": ["HSE06 single point (11 atoms, 49 k-points): 10 s on 16 vCPUs (AMD EPYC).", "HSE06 DFPT permittivity and Born charges with their ground state (11 atoms, 49 k-points, 256-point k-mesh for the field's response in a reduced basis, 1,120-point k-mesh for the sum of the electric susceptibility, 4×4×4 k-mesh for the exact exchange in that response): 55 min on 32 vCPUs (Intel Xeon).", "Together these used 29 vCPU-hours."]}}